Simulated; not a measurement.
{"formula": "WOF4", "space_group": "I4", "property": "point defect", "of": {"defect": "Cl on O's site"}, "method": {"name": "r²SCAN+rVV10 supercell at one k-point, searched from several starting structures in PBEsol, relaxed in VASP, given its energies by single points in our DFT code, corrected for its size, and set against HSE06's band edges", "program": "VASP 6.6.1 for the supercells' structures, with our DFT code for their energies, our DFT code for the band edges and the permittivity, and pydefect 0.10.1 for the correction", "known_error": "Twenty donors' levels were 0.15 eV from measured ones on average, but the seven deeper than 0.1 eV were 0.4 off and the worst 1.4; formation energies were 0.5 eV off for Schottky and Frenkel pairs, nearly all in halides, and a like calculation of neutral oxygen vacancies was 0.8 eV off. All those tests but the oxygen vacancies' had VASP's energies for the supercells, and not our DFT code's. The cells weren't relaxed again in our DFT code, which would usually change the energies only slightly. A capture's relaxation and emission peak are more sensitive to that."}, "notes": ["Charges from +1 to −3 were calculated, in a supercell of 60 atoms whose images lie 9.8 Å apart. There, at one mean-value k-point, away from Γ, VASP relaxed 14 defect structures with PBEsol, and then, with r²SCAN+rVV10, the best at each charge that the defect held. A relaxation stops, often at its first step in the second functional, once it is predicted to gain under 4 meV more in the first or 8 meV in the second, and that gain is counted. One that runs out of steps may have up to 50 meV left. The size correction (after Kumagai and Oba) uses a static permittivity of 4.0 to 5.6 by axis.", "Only the nearest neighbours are listed, so longer bonds may be left out. In such a compound of W, HSE06's gap may be too wide as well as too narrow, and the levels' depths err with it. The edges' error also passes into the formation energies of charged states, and of those with a shallow or localised carrier.", "The remaining notes are on the crystal's structure and ground state.", "In a wide-gap oxide of Ti, V, Nb, Ta, Mo or W, the gap in r²SCAN+rVV10 is typically 0 to 15% below the measured edge of absorption, by our tests.", "With spin–orbit coupling a gap in r²SCAN+rVV10 is usually too narrow, so it needn't be nearer the real one than the gap without."], "caution": "Some of these results are doubtful; see the notes after them.", "structure": {"cell": {"a": 6.317, "c": 3.955}, "sites": [["W", "2a", 0, 0, 0], ["O", "2a", 0, 0, 0.4346], ["F", "8c", 0.0857, 0.2746, 0.9186]], "relaxed_in": "r²SCAN+rVV10", "starting_structure": "a calculated one from the Materials Project"}, "values": {"host_band_gap_eV": 6.28, "stable_charges": [1, 0], "further_charges_may_be_stable": true, "transition_levels": [{"charges": "+1/0", "above_valence_band_eV": 3.62, "below_conduction_band_eV": 2.66, "kind": "electron localised at the defect"}], "formation_energy_with_fermi_level_at_valence_band_top_eV": {"+1": -2.99, "0": null}, "formation_energy_with_fermi_level_in_mid_gap_eV": 0.15, "growth_for_these_energies": {"favours_the_defect": "most", "chemical_potentials_from_elements_at_0_K_eV": {"Cl": -1.34, "O": -3.26}, "in_equilibrium_with": ["solid WF₆ from the Materials Project", "solid WCl₃ (structure by analogy)"]}, "unpaired_electrons": {"+1": 0, "0": 1}, "capture_of_a_carrier": {"charge_before": 0, "captures": "hole", "zero_phonon_line_eV": 3.62, "relaxation_energy_eV": 0.73, "mean_phonon_energy_meV": 93, "huang_rhys_factor": 7.9, "classical_barrier_to_nonradiative_capture_eV": 2.83, "emission_peak_if_radiative_eV": 2.88, "emission_width_at_300_K_eV": 0.63}}, "ground_state": {"method": "r²SCAN+rVV10", "program": "our DFT code", "energy_above_hull_meV_per_atom": 0, "magnetic_order": "none"}, "notes_on_the_results": {"notes": ["Aligned by the mean electrostatic potential, HSE06's valence-band top lies 0.89 eV below r²SCAN+rVV10's, and its conduction-band bottom 0.50 eV above r²SCAN+rVV10's, whose gap is 4.89 eV with the supercell's settings. These values leave out spin–orbit coupling, which narrows the ground state's gap by 0.13 eV. Unless it is said below, a deep level stays put while those edges move, so its depth changes by that edge's shift.", "The formation energies and levels are from single points in our DFT code with r²SCAN+rVV10, at the same k-point, on the structures that VASP relaxed: the perfect cell's and the defect's at charges of +1, 0, −1, −2 and −3, and also as the trapped electron distorts it. The elements' energies are our DFT code's too, as the chemical potentials are. The structures, the spins, the orbitals that decide which states count and the relaxation that follows a capture are VASP's. So are r²SCAN's own gap and band edges above, and the energy by which the perfect crystal traps a carrier, which therefore compares only roughly with the energies here.", "At the level (+1/0) the electron is localised on a single W (one with 4 F and 2 O neighbours). Its energy is taken from the orbital that it fills, in the distorted cell with that orbital empty, since r²SCAN would spread it out, and moves with the conduction-band bottom from r²SCAN to HSE06. It isn't known whether the defect can turn negative, since no starting structure put a second electron into the first one's distortion.", "At a charge of +1, it has 2 W at 2.23 to 2.60 Å, where O had 2 W at 1.72 to 2.24 Å. At a charge of 0 the defect has the localised electron. 56% of its orbital is on one W, with 20% in all on two more W and 15% in all on two F nearby. The first W's 2 bonds to O, of 1.83 to 1.98 Å, lengthen by between 0.02 and 0.07 Å, and its 4 bonds to F, of 1.84 Å, lengthen by between 0.00 and 0.04 Å.", "At a charge of 0 the defect can capture a hole from the valence-band top, which frees 3.62 eV. The atoms then move, by 1.7 amu^½ Å in mass-weighted distance, and give 0.73 eV to phonons, so the emission peaks at 2.88 eV. Of that relaxation, 0.37 eV is the correction for the cell's size, mostly for the ions' polarisation beyond it. The motion and its forces are only those within the cell. By the forces that set off that motion, the phonons' mean energy is 93 meV, and so the Huang–Rhys factor is 7.9. That makes the band 0.62 eV wide at half its height in the cold, and 0.63 eV at 300 K. The two states' parabolas cross 2.8 eV up, which is the classical barrier to capture without light. Any error in HSE06's gap passes into these energies. Stiff modes rule the phonons' mean energy, so the Huang–Rhys factor is a lower bound. The hole is taken from its band's edge, though by this method it first traps itself in this crystal, by 1.14 eV, which would lower the zero-phonon line by as much. In our tests in GaN, this method's emission peaks were 0.15 to 0.9 eV too low.", "At a charge of −1 the extra electrons spread widely from each of the search's usual starting structures that settled in PBEsol, whose conduction band lies too low. So two distorted starting structures were relaxed again at a k-point where that band lies 0.06 eV higher. None gave a settled structure with those electrons localised in the gap. A DX centre isn't ruled out.", "A state at a charge of −2 isn't counted, since this method can't put a further, loosely held electron on the same footing as the trapped first one.", "By this method an electron also traps itself in the perfect crystal, by 0.72 eV, so no more than the rest of its depth binds it to the defect.", "Cl₂, F₂ and O₂ are taken as no richer than at 1000 K and 1 bar, and all else is at 0 K. With the Fermi level near enough to the valence-band top its energy is below zero, so it would form until it had pushed the Fermi level back. The supercell's shape and volume were held, and the strain around this Cl reaches its images, so the formation energies may be too high or too low.", "At one or more charges, the potentials at the distant atoms, on which the correction for the supercell's size is aligned, disagree among themselves. So that correction is unusually uncertain there, and the values that it's likeliest to spoil aren't given."]}, "run_times": {"this_property": ["Our DFT code, r²SCAN single point, 2 runs (6 atoms): 5 s (108 k-points) and 9 s (500 k-points) on 4 vCPUs (AMD EPYC).", "Our DFT code, r²SCAN single point with band energies, 3 runs (6 atoms, 108 k-points): from 6 s (bands at 59 k-points) to 10 s (bands at 113 k-points) on 4 vCPUs (AMD EPYC), summing to 22 s.", "Our DFT code, HSE06 single point with band energies (6 atoms, 81 k-points, bands at 5 k-points): 18 s on 16 vCPUs (AMD EPYC).", "Our DFT code, r²SCAN single point with band energies (6 atoms, 360 k-points, bands at 4 k-points): 7 s on 4 vCPUs (AMD EPYC).", "Our DFT code, r²SCAN DFPT Γ-point phonons, permittivity and Born charges with their ground state (6 atoms, 108 k-points, further k-points of its own for the field's response): 46 s on 4 vCPUs (Intel Xeon Platinum 8223CL).", "pydefect, finite-size charge corrections, 22 runs: 2 to 4 s each on 4 vCPUs, summing to 52 s.", "Our DFT code, r²SCAN+rVV10 single point, 7 runs (60 atoms, 1 k-point): from 30 s (charged cell) to 66 s (spin-polarised) on 4 vCPUs (Intel Xeon), summing to 4.9 min.", "Our DFT code, r²SCAN+rVV10 single point with band energies, 2 runs (6 atoms, 360 k-points): 9 s (bands at 20 k-points) and 12 s (bands at 4 k-points) on 4 vCPUs (Intel Xeon).", "Its runs, timed or not, include those on the perfect crystal, and any on an element, but not those behind its hull of competing phases."]}}